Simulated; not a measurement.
{"formula": "Rb4Ge(P2Se6)2", "space_group": "Pca2_1", "property": "relaxed structure and ground state", "method": {"name": "RPBE", "program": "dft", "in_general": "The crystal is relaxed with density functional theory in a plane-wave PAW code, using RPBE, a GGA functional, with spin. DFT starts from a learned potential's guess (PET-MAD or PET-OMat) where that lies near the starting structure, and from the starting structure too where the guess goes far. A few collinear magnetic orders are tried wherever a moment survives, and the relaxation keeps the starting symmetry unless such an order lowers it. All this is at 0 K, for perfectly ordered crystals, without zero-point energy, spin–orbit coupling, a Hubbard U or long-range dispersion forces."}, "values": {"volume_Å3_per_atom": 39.06, "density_g_per_cm3": 3.01, "formation_energy_eV_per_atom": -0.543, "band_gap_eV": 1.59, "least_direct_gap_eV": 1.59, "magnetic_order": "none"}, "structure": {"cell": {"a": 15.551, "b": 8.196, "c": 25.744}, "sites": [["Rb", "4a", 0.0423, 0.19, 0], ["Rb", "4a", 0.1297, 0.3144, 0.402], ["Rb", "4a", 0.1786, 0.7043, 0.1101], ["Rb", "4a", 0.1611, 0.6868, 0.782], ["Ge", "4a", 0.0682, 0.1818, 0.6933], ["P", "4a", 0.0553, 0.7285, 0.3018], ["P", "4a", 0.0803, 0.21, 0.8368], ["P", "4a", 0.0939, 0.354, 0.5621], ["P", "4a", 0.1975, 0.1554, 0.5802], ["Se", "4a", 0.0125, 0.7466, 0.0178], ["Se", "4a", 0.0603, 0.9205, 0.2342], ["Se", "4a", 0.059, 0.484, 0.2698], ["Se", "4a", 0.0514, 0.4359, 0.6458], ["Se", "4a", 0.0785, 0.9717, 0.8724], ["Se", "4a", 0.1106, 0.9792, 0.6304], ["Se", "4a", 0.1209, 0.4108, 0.8864], ["Se", "4a", 0.1512, 0.797, 0.358], ["Se", "4a", 0.1985, 0.252, 0.1264], ["Se", "4a", 0.1551, 0.5643, 0.5268], ["Se", "4a", 0.1702, 0.2241, 0.763], ["Se", "4a", 0.227, 0.0236, 0.5099]], "relaxed_in": "RPBE", "starting_structure": "a measured one from the Crystallography Open Database", "before_relaxation": {"space_group": "Pca2_1", "cell": {"a": 14.188, "b": 7.357, "c": 24.291}, "sites": [["Rb", "4a", 0.0294, 0.2111, 0], ["Rb", "4a", 0.1237, 0.3074, 0.3995], ["Rb", "4a", 0.1662, 0.6952, 0.1264], ["Rb", "4a", 0.1766, 0.6883, 0.7736], ["Ge", "4a", 0.08, 0.1574, 0.6939], ["P", "4a", 0.0488, 0.7488, 0.3057], ["P", "4a", 0.096, 0.1982, 0.841], ["P", "4a", 0.108, 0.3542, 0.5614], ["P", "4a", 0.2109, 0.1284, 0.5774], ["Se", "4a", 0.0144, 0.7388, 0.0187], ["Se", "4a", 0.0558, 0.9624, 0.2372], ["Se", "4a", 0.0603, 0.4869, 0.2678], ["Se", "4a", 0.0669, 0.4436, 0.649], ["Se", "4a", 0.0948, 0.941, 0.881], ["Se", "4a", 0.1139, 0.9334, 0.6271], ["Se", "4a", 0.1322, 0.4314, 0.8887], ["Se", "4a", 0.1488, 0.8162, 0.3677], ["Se", "4a", 0.1784, 0.2152, 0.1311], ["Se", "4a", 0.1843, 0.5721, 0.5247], ["Se", "4a", 0.1934, 0.1947, 0.7644], ["Se", "4a", 0.2451, 0.0124, 0.5003]]}}, "measured": ["The calculation began from the structure of COD 4119042 (Morris et al., Journal of the American Chemical Society, 2012, doi:10.1021/ja309386e)."], "notes_on_the_results": {"notes": ["Relaxed Rb₄Ge(P₂Se₆)₂: space group Pca2_1, 84 atoms in the primitive cell, 39.06 Å³ per atom, 3.01 g/cm³", "Neighbours: Rb1 has 7 Se at 3.65 to 4.34 Å [2 more Se at 4.55 to 4.61 Å]. Rb2 has 9 Se at 3.75 to 4.52 Å [1 more Se at 4.80 Å]. Rb3 has 7 Se at 3.53 to 4.09 Å [1 more Se at 4.52 Å]. Rb4 has 5 Se at 3.54 to 3.83 Å [2 more Se at 4.41 to 4.43 Å]. Ge has 4 Se (2 at 2.41, 1 at 2.42 and 1 at 2.43 Å) [GeSe₄ tetrahedron, angles 106 to 115°]. P1, P2, P3 and P4 have 3 Se at 2.15 to 2.36 Å and 1 P at 2.34 to 2.35 Å. Se1, Se5, Se7, Se10 and Se12 have 1 P at 2.16 to 2.18 Å and 3 Rb at 3.53 to 4.07 Å. Se2, Se4 and Se11 have 1 P at 2.35 to 2.36 Å, 1 Ge at 2.41 to 2.43 Å (P–Se–Ge 94 to 102°) and 1 Rb at 3.83 to 4.09 Å. Se3 and Se9 have 1 P at 2.16 to 2.17 Å and 2 Rb at 3.71 to 4.09 Å. Se6 has 1 P at 2.36 Å, 1 Ge at 2.41 Å (P–Se–Ge 96°) and 2 Rb at 4.01 and 4.34 Å. Se8 has 1 P at 2.15 Å and 3 Rb (1 at 3.63, 1 at 4.13 and 1 at 4.40 Å). The shortest Rb–P distance is 4.17 Å.", "DFT ends in this structure both from the starting structure and from a learned potential's guess.", "Formation energy: −0.543 eV per atom, from bcc Rb (space group Im-3m), Ge (space group Fd-3m), black P (space group Cmce; measured enthalpies usually start from red P or else from white P, which lies higher) and trigonal Se (space group P3_121).", "Magnetism: no moments survive from a start with parallel spins.", "Band gap (RPBE): 1.59 eV, direct, at Γ."]}, "run_times": {"this_calculation": ["The learned potential PET-MAD, first guess at the structure, which DFT may not use (84 atoms): 20 s on 4 vCPUs (AMD EPYC).", "RPBE single point, 2 runs (84 atoms, 6 k-points, spin-polarised): 76 to 91 s each on 16 vCPUs (AMD EPYC).", "RPBE relaxation, 5 runs (84 atoms): from 63 s (4 k-points, 2 steps) to 4.4 min (4 k-points, 8 steps) on 16 vCPUs, summing to 12 min.", "RPBE single point with band energies, 2 runs (84 atoms, 4 k-points): 48 s (bands at 4 k-points) and 3.0 min (bands at 16 k-points) on 16 vCPUs.", "Together these used 5.0 vCPU-hours."]}}